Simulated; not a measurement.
{"formula": "CdSnAs2", "space_group": "I-42d", "property": "point defect", "of": {"defect": "As on Sn's site"}, "method": {"name": "r²SCAN+rVV10 supercell at one k-point, searched from several starting structures in PBEsol, corrected for its size, and set against HSE06's band edges, with the energies of the states that are stable or nearly so from a larger supercell of 96 atoms", "program": "VASP 6.6.1, with our DFT code for the band edges and the permittivity, and pydefect 0.10.1 for the correction", "known_error": "This sort of defect wasn't checked systematically, but donors' levels deeper than 0.1 eV were 0.4 eV from measured ones on average, and anion vacancies' 0.6 eV; formation energies were 0.5 eV off for Schottky and Frenkel pairs, nearly all in halides, and a like calculation of neutral oxygen vacancies was 0.8 eV off; those tests had no larger supercell and no host whose gap r²SCAN closes."}, "notes": ["Charges from +1 to −1 were calculated, in a supercell of 48 atoms whose images lie 11.4 Å apart. There, at one mean-value k-point, away from Γ, VASP relaxed ten defect structures with PBEsol, and then, with r²SCAN+rVV10, the best at each charge that the defect held. A relaxation stops, often at its first step in the second functional, once it is predicted to gain under 4 meV more in the first or 8 meV in the second, and that gain is counted. One that runs out of steps may have up to 50 meV left. The size correction (after Kumagai and Oba) uses a static permittivity of 15.5 to 17.0 by axis, from our DFT code's perturbation theory with r²SCAN. That functional gives this crystal next to no gap, so the permittivity is a rough one, from a coarse k-mesh that avoids the points of high symmetry.", "The values leave out spin–orbit coupling."], "caution": "Some of these results are doubtful; see the notes after them.", "values": {"host_band_gap_eV": 0.27, "stable_charges": [1, 0], "transition_levels": [{"charges": "+1/0", "above_valence_band_eV": 0.27, "below_conduction_band_eV": 0.0, "kind": "shallow donor"}], "formation_energy_with_fermi_level_at_valence_band_top_eV": {"+1": 0.5, "0": 0.77}, "formation_energy_with_fermi_level_in_mid_gap_eV": 0.64, "growth_for_these_energies": {"favours_the_defect": "most", "chemical_potentials_from_elements_at_0_K_eV": {"As": 0.0, "Sn": -0.33}, "in_equilibrium_with": ["elemental As", "solid CdAs₂ from the Materials Project"]}, "opposite_growth": {"chemical_potentials_from_elements_at_0_K_eV": {"As": -0.35, "Sn": 0.0}, "in_equilibrium_with": ["elemental Sn", "solid Cd₃As₂ from the Materials Project"], "adds_to_formation_energy_eV": 0.68}}, "structure": {"cell": {"a": 6.116, "c": 11.964}, "sites": [["Cd", "4a", 0, 0, 0], ["Sn", "4b", 0, 0, 0.5], ["As", "8d", 0.2541, 0.25, 0.125]], "relaxed_in": "r²SCAN+rVV10", "starting_structure": "a calculated one from the Materials Project"}, "ground_state": {"method": "r²SCAN+rVV10", "program": "our DFT code", "energy_above_hull_meV_per_atom": 0, "magnetic_order": "none"}, "notes_on_the_results": {"notes": ["Aligned by the mean electrostatic potential, HSE06's valence-band top lies 0.14 eV below r²SCAN+rVV10's, and its conduction-band bottom 0.11 eV above r²SCAN+rVV10's, whose gap is 0.02 eV with the supercell's settings. Since its bands meet or nearly do, r²SCAN+rVV10's edges needn't be the same states as HSE06's, so whatever rests on them is rough. Unless it is said below, a deep level stays put while those edges move, so its depth changes by that edge's shift.", "With r²SCAN+rVV10, VASP also relaxed the states that are stable or nearly so in a larger supercell, of 96 atoms whose images lie 14.3 Å apart, and corrected them likewise. That changed their energies by +0.01 eV at +1. The results include those changes, while the structures and any other state's energy are the first cell's. Counting from the valence-band top, the first cell alone gave (+1/0) shallow, under 0.01 eV from the conduction-band bottom by a hydrogen-like model.", "The level (+1/0) is shallow: no deeper state of its electron was found by a search that began in PBEsol, and a hydrogen-like model with a calculated band mass of 0.051 free-electron masses binds it by under 0.01 eV.", "At a charge of +1, it has 4 As at 2.48 Å, where Sn had 4 As at 2.61 Å.", "With the Fermi level at the valence-band top, the formation energy is 2.01 eV at a charge of −1. By these runs that charge is never stable, and in a larger cell the defect may not keep it.", "With so narrow a gap in r²SCAN the bands are far from parabolic, so the band mass is rough, and so is a shallow level's depth. Only the nearest neighbours are listed, so longer bonds may be left out.", "The remaining notes are on the crystal's structure and ground state.", "The ground state's bands, in r²SCAN+rVV10, touch or overlap only slightly, and that functional can close a real gap."]}, "run_times": {"this_property": ["Our DFT code, r²SCAN single point, 2 runs (8 atoms): 5 s (75 k-points) and 12 s (432 k-points) on 4 vCPUs (AMD EPYC).", "Our DFT code, r²SCAN single point with band energies, 2 runs (8 atoms, 200 k-points): 11 s (bands at 112 k-points) and 23 s (bands at 301 k-points) on 16 vCPUs (Intel Xeon).", "Our DFT code, r²SCAN single point with band energies, 3 runs (8 atoms): from 7 s (75 k-points, bands at 4 k-points) to 15 s (200 k-points, bands at 15 k-points) on 4 vCPUs (AMD EPYC), summing to 31 s.", "Our DFT code, HSE06 single point (8 atoms, 75 k-points): 20 s on 16 vCPUs (AMD EPYC).", "Our DFT code, HSE06 single point with band energies, 3 runs (8 atoms, 75 k-points, bands at 3 k-points): 41 to 86 s each on 16 vCPUs, summing to 3.5 min.", "Our DFT code, r²SCAN DFPT permittivity and Born charges with their ground state (8 atoms, 32 k-points): 4.8 min on 4 vCPUs (AMD EPYC).", "Our DFT code, r²SCAN DFPT Γ-point phonons with their ground state (8 atoms, 32 k-points): 13 min on 4 vCPUs (AMD EPYC).", "pydefect, finite-size charge corrections, 11 runs: 2 s each on 4 vCPUs (AMD EPYC), summing to 22 s.", "Its runs, timed or not, include those on the perfect crystal, and any on an element, but not those behind its hull of competing phases."]}}